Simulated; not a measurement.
{"property": "core-level binding energies and their shifts (XPS)", "surface": "bare monoclinic ZrO₂(-111)", "species": "SF6 (sulfur hexafluoride), adsorbed whole. 1 of its F is bonded to 1 Zr of the surface.", "structure_from": "r²SCAN+rVV10 in our DFT code relaxed it, after a search with a learned potential. It's the lowest structure found in which the adsorbate stays whole, and its reactions, which may lead lower, weren't searched for. In that functional it lies at -0.44 eV from the clean slab and the free adsorbate.", "series": ["Core levels after adsorption of fluorinating gases on bare monoclinic ZrO₂(-111), changing the gas", "Core levels after adsorption of compounds of S on bare monoclinic ZrO₂(-111), changing the ligands", "Core levels after adsorption of SF6 on bare oxides, changing the oxide", "Core levels after adsorption of SF6 on monoclinic ZrO₂(-111), changing how the surface is ended"], "slab": "The slab was cut from the bulk crystal, with 3 trilayers, of which the lowest is held. Its back is bare and relaxed. Here its cell has 72 O, 36 Zr, S and 6 F in all, on 1.33 nm², which makes 0.75 of the added species per nm².", "definition": "A binding energy is the energy that takes one electron out of that atom's core shell, with the other electrons relaxed and the nuclei held, as in the main line of an X-ray photoelectron spectrum (XPS). It counts from the clean face's vacuum level, with the substrate's own lines held where they are on the clean face, as spectra are aligned in practice. A measured spectrum counts from the sample's Fermi level, and so lies several eV lower, so it's the distances between the lines here, the substrate's included, that compare with one. A shift is this line less the other, so that a positive one is a higher binding energy. Its initial-state part is the change in the depth of the shell's Kohn–Sham level without a hole, and its final-state part is the rest, which is negative where the hole is better screened. Satellites, multiplets and vibrations are left out.", "method": "Plane-wave PAW DFT in VASP 6.6.1, in r²SCAN, HSE06 and PBEsol, all on that one structure, with a cutoff of 450 eV, real-space projectors, Gaussian smearing of 0.05 eV, the Γ point, and the Coulomb kernel cut off across the vacuum. The PAW files are O, Zr_sv, S_GW and F. Each energy is the difference of two self-consistent total energies, with and without the hole (ΔSCF). The hole is spherical and has no spin, and the rest of the core is frozen. The runs have no spin. The electron leaves the slab. Our own classical correction turns the thin slab, with a hole in every cell, into a thick solid with one hole. It treats the hole as a charge in a layered dielectric (after Komsa and Pasquarello, Phys. Rev. Lett. 110, 095505, 2013), whose permittivity is the slab's own answer to a field in r²SCAN. With a hole the bands' fillings are held, with few or no empty bands, so VASP's warnings of too few bands and of their order are expected. The energy is minimised until a step gains under 3 meV, or for at most 16 steps (twice, if those still gain over 30), in PBEsol from the ground state's orbitals, and then in each other functional from the last one's. That aims at the state which grows out of the ground state, though where the hole pulls an empty level down, electrons can drift into it. Charges are Bader's, from critic2, and count the hole's own. They're only a rough guide to a shift, since a hole makes its atom's basin swell, and the border between two atoms of one element moves easily. So a species' gain of Bader electrons overstates what the hole draws from the slab, most of all where its atom is bonded to the surface. A bond here is a distance within about 0.4 Å of the sum of two covalent radii.", "scale": "The calculation gives only differences, so each functional is made to match one measured line of each element, which no shift depends on: F 1s at 694.31 eV in HF gas (as given by Beach, 1985); S 2p3/2 at 170.2 eV in H2S gas (as given by Jolly, 1980); Zr 3d5/2 at 178.8 eV from the Fermi level in zirconium (as given by the X-Ray Data Booklet), with HSE06 made to match r²SCAN on ZrCl4 gas instead; O 1s at 539.9 eV in H2O gas (as given by Ozaki et al., 2016). ", "known_errors": "Our lab check was on OH, water and small molecules on oxides, half of them on TiO₂. r²SCAN missed 14 measured shifts between two lines of one element in one sample by 0.30 eV on average, or 11% of their mean size (HSE06 by 0.31 eV and PBEsol by 0.29 eV), and by 1.1 at most, and had the right sign in 14 of the 14 of 0.2 eV or more. It missed 4 distances between lines of unlike elements by 0.34 eV on average, or 0.16% (HSE06 by 0.26 eV and PBEsol by 0.53 eV), and by 0.5 at most. That met our own marks. It had no case like this one, with such a species on this sort of substrate, so these values' errors may be larger. A transition metal's own line in a compound is less sure: r²SCAN missed 6 measured shifts of Ti, Cr, Fe and Co between gases by 0.45 eV on average, or 18% (HSE06 by 0.30 eV). The scale of Zr is set in a metallic crystal, and carries over to other materials less well. On such scales r²SCAN's binding energies of gases were off from measurements by -0.1 to +0.1 eV for Sn, -1.2 to -0.3 eV for Ti, -1.1 to -0.3 eV for Cr, +0.3 to +0.4 eV for Fe and +0.2 to +0.9 eV for Co (at most 0.3%), and no other element was tested. A distance between such a line and another element's has that error too, and shifts between like compounds should be surer. On the molecules by which we chose the PAW files, r²SCAN's shifts differed on average from those of all-electron PySCF, whose whole core relaxes, by 0.03 eV for F (3%; 8 molecules; 0.01 eV in the final-state part alone), 0.29 eV for S (6%; 6 molecules; 0.05 eV in the final-state part alone), 0.05 eV for Zr (2%; 4 molecules; 0.05 eV in the final-state part alone) and 0.03 eV for O (2%; 8 molecules; 0.05 eV in the final-state part alone). In tests on a few insulators and semiconductors, a line moved by 0.03 eV on average and 0.16 at most with the holes twice as far apart, at the same coverage (21 holes, in PBEsol); by 0.03 eV on average and 0.10 at most with a thicker slab (9 holes, in PBEsol); by 0.01 eV on average and 0.08 at most with a finer k-mesh (15 holes, in PBEsol); by 0.03 eV on average and 0.13 at most with a cutoff of 600 eV and exact projectors (9 holes, in r²SCAN). Between our thin slabs of one compound, the distance of the substrate's own lines from each other varies by up to about 0.4 eV (0.7 in SrTiO₃). No shift of a surface species from a free molecule was checked against measurements, and such a one also has the error of the face's vacuum level. The lines are for this coverage, and include the field of the species in the other cells. In three PBEsol tests outside metals, a quarter of the coverage moved a line by 0.14 to 0.37 eV, or 14 to 27% of the species' change to the vacuum level. A line also depends on its structure: bonds 0.02 Å shorter moved one molecule's Hf 4f by 0.22 eV.", "substrate": {"about": "Its own lines are of a hole on one atom near the clean slab's middle, which is only 4 Å under its outermost atoms, moved by their initial-state shifts to the mean of that element's atoms there.", "binding_energy_eV": {"Zr 3d5/2": {"r²SCAN": 186.73, "HSE06": 186.76, "PBEsol": 186.43}, "O 1s": {"r²SCAN": 535.15, "HSE06": 535.18, "PBEsol": 535.34}}, "standard_deviation_of_those_atoms'_levels_in_r²SCAN_eV": {"Zr": 0.09, "O": 0.29}, "electronic_permittivity_in_the_slab's_middle_in_r²SCAN": 4.9, "change_of_the_vacuum_level_from_the_clean_face's_in_r²SCAN_eV": -0.31}, "lines": [{"line": "F 1s", "atom": "F1", "which_is": "F in SF6, bonded to S, and to Zr of the surface", "atoms_like_it_with_itself": 1, "bond_lengths_ang": {"S": [1.6], "surface Zr": [2.68]}, "height_over_the_clean_face's_outermost_heavy_atom_ang": 1.4, "doubt": "Its energy was slow to settle, probably as electrons drifted into a level that the hole pulls down. So every functional's value may include some or all of that transfer, and a measured line may be split, or lie higher. ", "binding_energy_eV": {"r²SCAN": 694.07, "HSE06": 694.16, "PBEsol": 693.89}, "shifts": [{"from": "free SF6's F bonded to S", "eV": {"r²SCAN": -0.81, "HSE06": -0.73, "PBEsol": -0.9}, "initial-state_part_in_r²SCAN_eV": 0.82, "final-state_part_in_r²SCAN_eV": -1.63}], "in_r²SCAN": {"bader_charge_without_and_with_the_hole_e": [-0.69, 0.02], "species'_gain_of_bader_electrons_with_the_hole": 0.15, "correction_for_the_hole's_images_already_included_eV": 2.62}}, {"line": "S 2p3/2", "atom": "S2", "which_is": "S in SF6, bonded to 6 F", "atoms_like_it_with_itself": 1, "bond_lengths_ang": {"F": [1.56, 1.56, 1.57, 1.57, 1.6, 1.6]}, "height_over_the_clean_face's_outermost_heavy_atom_ang": 2.5, "rerun": "So r²SCAN and HSE06 were run again from r²SCAN's own ground state, which stops sooner, with less of that transfer, and those are the values here. Where a transfer is real, the first value may be the better one. PBEsol's correction for the images takes the new dipole too. At first r²SCAN gave 178.37 eV.", "doubt": "Its energy was slow to settle, probably as electrons drifted into a level that the hole pulls down. So every functional's value may include some or all of that transfer, and a measured line may be split, or lie higher. The functionals differ by over 1 eV, which is far more than usual.", "binding_energy_eV": {"r²SCAN": 178.66, "PBEsol": 177.94}, "shifts": [{"from": "free SF6's S bonded to 6 F", "eV": {"r²SCAN": -1.42, "PBEsol": -1.63}, "initial-state_part_in_r²SCAN_eV": 0.75, "final-state_part_in_r²SCAN_eV": -2.17}], "in_r²SCAN": {"bader_charge_without_and_with_the_hole_e": [3.99, 2.97], "species'_gain_of_bader_electrons_with_the_hole": 0.55, "correction_for_the_hole's_images_already_included_eV": 2.47}}, {"line": "F 1s", "atom": "F3", "which_is": "F in SF6, bonded to S", "atoms_like_it_with_itself": 5, "bond_lengths_ang": {"S": [1.56]}, "height_over_the_clean_face's_outermost_heavy_atom_ang": 3.6, "rerun": "So r²SCAN and HSE06 were run again from r²SCAN's own ground state, which stops sooner, with less of that transfer, and those are the values here. Where a transfer is real, the first value may be the better one. PBEsol's correction for the images takes the new dipole too. At first r²SCAN gave 694.27 eV.", "doubt": "Its energy was slow to settle, probably as electrons drifted into a level that the hole pulls down. So every functional's value may include some or all of that transfer, and a measured line may be split, or lie higher. ", "binding_energy_eV": {"r²SCAN": 694.46, "HSE06": 694.55, "PBEsol": 694.25}, "shifts": [{"from": "free SF6's F bonded to S", "eV": {"r²SCAN": -0.42, "HSE06": -0.34, "PBEsol": -0.55}, "initial-state_part_in_r²SCAN_eV": 0.72, "final-state_part_in_r²SCAN_eV": -1.14}], "in_r²SCAN": {"bader_charge_without_and_with_the_hole_e": [-0.67, 0.06], "species'_gain_of_bader_electrons_with_the_hole": 0.18, "range_of_the_like_atoms'_initial-state_shifts_from_this_one_eV": [-0.05, 0.09], "correction_for_the_hole's_images_already_included_eV": 2.84}}, {"line": "Zr 3d5/2", "atom": "Zr4", "which_is": "surface Zr bonded to 6 O, and to F of the species", "atoms_like_it_with_itself": 1, "bond_lengths_ang": {"O": [2.02, 2.09, 2.1, 2.17, 2.24, 2.25], "species F": [2.68]}, "height_over_the_clean_face's_outermost_heavy_atom_ang": -1.2, "binding_energy_eV": {"r²SCAN": 186.92, "HSE06": 186.97, "PBEsol": 186.6}, "shifts": [{"from": "the substrate's own line", "eV": {"r²SCAN": 0.19, "HSE06": 0.21, "PBEsol": 0.17}, "initial-state_part_in_r²SCAN_eV": 0.14, "final-state_part_in_r²SCAN_eV": 0.05}], "in_r²SCAN": {"bader_charge_without_and_with_the_hole_e": [2.64, 2.68], "correction_for_the_hole's_images_already_included_eV": 2.14}}], "agreement_of_the_functionals": {"shifts_whose_sign_they_agree_on": 4, "shifts_whose_sign_they_disagree_on": 0, "their_mean_span": "0.26 eV, or 36% of the shifts' mean size"}, "clean_face's_top_atoms'_binding_energies_in_r²SCAN_eV": ["Zr bonded to 6 O, 1.4 Å deep: 186.75", "Zr bonded to 7 O, 1.4 Å deep: 186.50"], "structure": {"about": "In Å, with z along the outward normal. The atoms with lines are numbered, and the rest of the species and the slab's nearest atoms follow.", "cell_ang": [[11.97, 0.0, 0.0], [-4.981, 11.115, 0.0], [0.0, 0.0, 23.0]], "atoms": ["F1 0.00 0.00 0.00", "S2 1.00 -0.62 1.08", "F3 -0.09 -0.43 2.18", "Zr4 -0.78 -0.20 -2.56", "F 1.99 -1.22 2.13", "F 0.45 -2.05 0.76", "F 1.55 0.82 1.36", "F 2.11 -0.80 -0.06", "O -0.74 -0.57 -4.55", "O -1.98 -1.76 -1.85", "O 1.24 0.38 -2.65", "O 0.47 -1.96 -2.34", "O -2.82 0.26 -3.35", "O -1.39 1.88 -1.94", "Zr 2.40 -1.43 -2.83", "O 4.28 -1.84 -1.94", "O 0.70 -4.53 -1.40", "Zr -2.49 0.33 -5.45", "Zr -3.85 -1.66 -2.83", "O 1.36 2.84 -1.41", "Zr -0.83 -3.65 -2.31", "Zr -3.25 2.27 -2.84"]}, "run_times": ["the ground state of a slab in VASP, in PBEsol and then r²SCAN and then HSE06, with its answer to a field (115 atoms): 3,561 s on 16 vCPUs (AMD EPYC).", "a core hole of a slab in VASP, in PBEsol and then r²SCAN and then HSE06, 4 runs (115 atoms): 1,624 to 2,715 s each on 16 vCPUs (Intel Xeon).", "a core hole of a slab in VASP, in r²SCAN and then HSE06, 2 runs (115 atoms): 1,884 to 2,766 s each on 16 vCPUs (AMD EPYC)."]}